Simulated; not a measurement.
{"formula": "SrBiS2F", "space_group": "P4/nmm", "property": "doping limits", "method": {"name": "r²SCAN+rVV10 supercells of the charged native defects, at one k-point, corrected for their size, and set against HSE06's band edges", "program": "VASP 6.6.1, with our DFT code for the band edges and the permittivity, and pydefect 0.10.1 for the correction", "known_error": "Where two crystals' limits differed by 0.75 eV or more, the one with the lower value had reached the higher measured carrier density in 26 of 26 p-type pairs, mostly against three oxides, and 36 of 47 n-type ones, and in wide gaps the limits can be too hopeful by 0.7 eV or more."}, "notes": ["A limit is the Fermi level at which the first of these native defects costs nothing, and says nothing of whether a dopant dissolves or is shallow. The growth may be as rich in F as the element is at 0 K, and isn't limited by the hot gas.", "The remaining notes are on the crystal's structure and ground state.", "The ground state's two gaps alone don't show whether spin–orbit coupling has inverted the bands.", "Without spin–orbit coupling, the gap in r²SCAN+rVV10 of a compound of Pb, Bi or Po can be far wider than the real one, as it is in PbTe and Bi₂Te₃.", "With spin–orbit coupling a gap in r²SCAN+rVV10 is usually too narrow, unless the bands are inverted, so it needn't be nearer the real one than the gap without."], "caution": "Some of these results are doubtful; see the notes after them.", "structure": {"origin_choice": 2, "cell": {"a": 4.03, "c": 13.905}, "sites": [["Sr", "2c", 0.25, 0.25, 0.1031], ["Bi", "2c", 0.25, 0.25, 0.6315], ["S", "2c", 0.25, 0.25, 0.3891], ["S", "2c", 0.25, 0.25, 0.81], ["F", "2a", 0.75, 0.25, 0]], "relaxed_in": "r²SCAN+rVV10", "starting_structure": "a measured one from the Crystallography Open Database"}, "values": {"host_band_gap_eV": 1.22, "p_type_limit_above_valence_band_eV": 0.2, "n_type_limit_below_conduction_band_eV": -0.56, "growth_for_these_limits": "the best for each doping"}, "ground_state": {"method": "r²SCAN+rVV10", "program": "our DFT code", "energy_above_hull_meV_per_atom": 0, "magnetic_order": "none"}, "notes_on_the_results": {"notes": ["By its imaginary polar vibration the perfect crystal would distort at 0 K, and these numbers are for the undistorted form.", "The limits are from vacancies of Sr, Bi, S and F; interstitial Sr, Bi, S and F; the antisites F on S, F on Sr, F on Bi, S on Sr, S on Bi, Sr on F, Sr on S, Bi on F, Bi on Sr, S on F, Sr on Bi and Bi on S. Net charges are in brackets, with any spin. With its electrons paired, each is taken at its usual charges, or, if it has none, at growing charges of both signs, up to one that is too great for it, and beyond 4 only as far as its ions' full charges lead. Unpaired electrons are tried where one of those states has a level for them. A listed state needn't be the defect's stable one anywhere in the gap, and at a high charge may include carriers that the host traps beside it. The supercell has 80 atoms, and its images lie 11.4 Å apart. There, at one mean-value k-point, away from Γ, VASP relaxed 102 defect structures with PBEsol, and then, with r²SCAN+rVV10, each defect's best at each charge that it held. A relaxation stops, often at its first step in the second functional, once it is predicted to gain under 4 meV more in the first or 8 meV in the second, and that gain is counted. One that runs out of steps may have up to 50 meV left. The size correction (after Kumagai and Oba) uses a static permittivity taken as 15 to over 200 by axis. In our DFT code's perturbation theory with r²SCAN a polar vibration is imaginary, at 76i cm⁻¹, so the crystal has no static permittivity of its own, and that vibration is taken as real and very soft.", "Aligned by the mean electrostatic potential, HSE06's valence-band top lies 0.19 eV below r²SCAN+rVV10's, and its conduction-band bottom 0.04 eV above r²SCAN+rVV10's, whose gap is 1.00 eV with the supercell's settings. These values leave out spin–orbit coupling, which narrows the ground state's gap by 0.51 eV. The chemical potentials are bounded by the crystal's competing phases, calculated in our DFT code with r²SCAN+rVV10 at 0 K. Any lower form of its own formula is ignored.", "p-type limit: 0.20 eV, counted from the valence-band top into the gap. With the Fermi level there, the F vacancy (+) and Bi on Sr (+) cost nothing. By HSE06's edges that is too near the edge to tell whether p-type doping is hindered. This is in the growth that favours p-type doping most, with chemical potentials, counted from the elements at 0 K, of −5.11 eV for Sr, −1.15 eV for Bi, 0.00 eV for S and −3.87 eV for F, in equilibrium with elemental S and solid SrF₂ from the Materials Project.", "In that growth, with the Fermi level at the valence-band top, the formation energies, in the order in which the donors would pin it, are −0.20 eV for the F vacancy (+), −0.20 eV for Bi on Sr (+), −0.32 eV for the S vacancy (2+), 0.01 eV for S on Sr (5+, spin 1/2), 0.36 eV for S on Sr (4+), 0.16 eV for S on Bi (+), 0.16 eV for F on S (+), 0.63 eV for interstitial F (2+, spin 1/2), 1.38 eV for Sr on S (4+), 1.11 eV for Sr on F (3+), 1.19 eV for interstitial Bi (3+), 1.80 eV for Bi on F (4+), 2.36 eV for Bi on F (3+, spin 1/2), 0.79 eV for interstitial F (+), 2.45 eV for Sr on S (3+, spin 1/2), 1.94 eV for S on Sr (2+), 2.01 eV for interstitial Sr (2+), 2.18 eV for interstitial Bi (2+, spin 1/2), 3.17 eV for Sr on S (2+), 3.39 eV for Bi on F (2+), 2.11 eV for S on Sr (+, spin 1/2), 3.41 eV for F on Bi (+, spin 1/2), 3.46 eV for interstitial Sr (+, spin 1/2) and 4.31 eV for Sr on S (+, spin 1/2). For a lower form of interstitial F (+), F on Sr (+) and F on Sr (3+) there is only a rough estimate from PBEsol, by which each would pin the Fermi level later. Around the F vacancy (+), its 4 nearest Sr (at first 2.47 Å away) move about 0.25 Å outwards, and its 4 nearest F (at first 2.85 Å away) move about 0.2 Å inwards.", "n-type limit: −0.56 eV, counted from the conduction-band bottom into the gap, and so inside the band. Only with the Fermi level there would the Bi vacancy (3−) and Sr on Bi (−) cost nothing. This is in the growth that favours n-type doping most, with chemical potentials, counted from the elements at 0 K, of −4.32 eV for Sr, 0.00 eV for Bi, −0.76 eV for S and −4.29 eV for F, in equilibrium with elemental Bi and solid Bi₂S₃ from the Materials Project.", "In that growth, with the Fermi level at the conduction-band bottom, the formation energies, in the order in which the acceptors would pin it, are 1.67 eV for the Bi vacancy (3−), 0.56 eV for Sr on Bi (−), 3.01 eV for F on Bi (4−), 1.92 eV for the Bi vacancy (2−, spin 1/2), 3.37 eV for F on Bi (3−, spin 1/2), 2.44 eV for interstitial S (2−), 2.84 eV for the Sr vacancy (2−), 1.49 eV for Bi on S (−), 1.54 eV for interstitial F (−), 3.56 eV for F on Bi (2−), 6.08 eV for F on Sr (3−), 4.95 eV for S on Sr (2−), 5.42 eV for F on Sr (2−, spin 1/2), 3.08 eV for S on F (−) and 4.88 eV for F on Bi (−, spin 1/2). Where a defect costs more at a greater charge, by these energies it never takes that charge with the Fermi level in the gap. For F on Sr (−) there is only a rough estimate from PBEsol, by which it would pin the Fermi level later. Around the Bi vacancy (3−), its 5 nearest S (at first 2.48 to 2.86 Å away) move about 0.05 Å outwards.", "Interstitial Bi (5+), interstitial Bi (4+), F on Bi (2+), Bi on Sr (3+), Bi on Sr (2+) and the Sr vacancy (−) are left out, since each doesn't hold that charge here, and takes electrons from the valence band or from distant atoms. Sr on F (+), the F vacancy (−), the S vacancy (2−), the S vacancy (−), interstitial S (−), S on Sr (4−), S on Sr (−), S on Sr (3−), Sr on F (−), Sr on S (2−), Sr on S (−), Bi on F (2−) and Bi on F (−) are left out, since each doesn't hold that charge here, and gives electrons to the conduction band or to distant atoms. Whether a defect holds a charge was tested only in PBEsol or r²SCAN, so a state that is left out might be held with the Fermi level between r²SCAN's band edge and HSE06's. One of the runs for F on Sr (3−) gave no usable energy, so a cheaper form may have been missed. A hole or an electron in a wide orbital that is made of a band's own states is taken to move with that band's edge from r²SCAN to HSE06. The formation energies above include that change, which is 0.04 eV for interstitial Sr (+, spin 1/2) and 0.19 eV for F on Bi (−, spin 1/2)."]}, "run_times": {"this_property": ["Our DFT code, r²SCAN single point, 2 runs (10 atoms): 7 s (36 k-points) and 11 s (243 k-points) on 4 vCPUs (AMD EPYC).", "Our DFT code, r²SCAN single point with band energies, 6 runs (10 atoms): from 6 s (36 k-points, bands at 8 k-points) to 10 s (147 k-points, bands at 4 k-points) on 4 vCPUs (AMD EPYC), summing to 48 s.", "Our DFT code, HSE06 single point with band energies (10 atoms, 98 k-points, bands at 1 k-point): 52 s on 16 vCPUs (AMD EPYC).", "Our DFT code, r²SCAN DFPT Γ-point phonons, permittivity and Born charges with their ground state (10 atoms, 128 k-points, 2,000-point k-mesh for the density and further k-points of its own for the field's response): 80 s on 16 vCPUs (AMD EPYC).", "pydefect, finite-size charge corrections, 141 runs: 3 to 7 s each on 4 vCPUs, summing to 9.2 min.", "Its runs, timed or not, include those on the perfect crystal, and any on an element, but not those behind its hull of competing phases."]}}